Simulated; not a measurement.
{"formula": "NdRu4P12", "space_group": "Im-3", "property": "Mössbauer parameters", "of": {"nucleus": "99Ru"}, "method": {"name": "r²SCAN", "program": "our DFT code", "known_error": "In our tests its isomer shifts missed 11 measured ones by 0.06 mm/s on average, of a range of 1.9."}, "notes": ["The parameters are for atoms at rest. Velocities are for the γ ray of 89.4 keV. The coupling is eQVzz, for the excited level's tabulated quadrupole moment Q of +231 mb (Stone, IAEA, INDC(NDS)-0833, 2021).", "The isomer shift is against Ru metal, from the density at the nucleus by a straight line that is fitted to the measured shifts of 11 sites. Four of those are complex ions, which we calculated in salts of our own choice. We haven't compared this nucleus's calculated couplings with measured ones. Any hyperfine field from the 4f moments of Nd is left out.", "The remaining notes are on the crystal's structure and ground state.", "Nd is calculated as trivalent, with its 4f electrons held in the core, so their moment and levels are left out. Its PAW file is pslibrary's, regenerated with an added f projector that was set by agreement with VASP."], "values": {"sites": {"Ru": {"isomer_shift_mm_per_s": -0.21, "quadrupole_coupling_mm_per_s": 0.61, "Vzz_1e21_V_per_m2": 7.82, "asymmetry": 0, "Vzz_axis": "along ⟨111⟩"}}}, "structure": {"cell": {"a": 8.072}, "sites": [["Nd", "2a", 0, 0, 0], ["Ru", "8c", 0.25, 0.25, 0.25], ["P", "24g", 0, 0.1434, 0.3578]], "relaxed_in": "r²SCAN", "starting_structure": "a calculated one from the Materials Project"}, "ground_state": {"method": "r²SCAN", "program": "our DFT code", "energy_above_hull_meV_per_atom": 16, "magnetic_order_without_4f_moments": "none"}, "notes_on_the_results": {"notes": ["By Löwdin's projections, Ru's d orbitals hold 7.47 electrons, and dxy + dx²−y² − (dxz + dyz)/2 − dz² is −0.04, with z along the axis of Vzz. These counts move charge from anions to cations, so they compare only between sites with like neighbours, and to about 0.03 electron. A positive imbalance makes Vzz more positive, but uneven p orbitals, which aren't counted, often outweigh it."]}, "run_times": {"this_property": ["Our DFT code, r²SCAN single point with electric field gradients (17 atoms, 9×9×9 k-mesh): 7 s on 16 vCPUs (AMD EPYC).", "Our DFT code, r²SCAN single point with electric field gradients (17 atoms, 7×7×7 k-mesh): 11 s on 4 vCPUs (AMD EPYC).", "Our DFT code, r²SCAN single point (17 atoms, 7×7×7 k-mesh): 18 s on 4 vCPUs (AMD EPYC).", "Together these used 3.8 vCPU-minutes."]}}